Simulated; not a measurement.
{"formula": "C6H20CuMnO16", "space_group": "P-1", "property": "relaxed structure and formation energy", "method": {"name": "r²SCAN+U+rVV10 (U = 1.7 eV on Mn)", "program": "dft", "known_error": "On molecular and organic crystals with hydrogen in our tests, none with a Hubbard U, it put 14 formation energies 0.1 eV per atom below their measured enthalpies, and made volumes 5% too small, on average. Its competing phases and elements may have used any of our builds. Put on one zero, their energies agreed within 0.13 meV per atom in nine of ten, but about one magnetic run in fifty ended in another state."}, "notes": ["The hull is built from a list of measured and predicted phases of these elements, in the same method. Most of those were relaxed by a learned potential and then loosely by DFT, which in a few left the potential's cell as it was.", "The energies of the metals with a U, and of O₂, F₂ and Cl₂, each have a shift that is fitted to measured formation enthalpies.", "The formation energy leaves out zero-point energy, which matters with so much hydrogen.", "An organic compound can lie far above the hull and still keep, since its bonds change only over high barriers.", "The groups are judged by their atoms' distances, and leave out bonds to metals.", "A label such as H1 counts that element's sites, in the structure's order.", "Our list of phases has no other structure of this formula, so none was compared.", "r²SCAN binds monovalent Cu in oxides too weakly against divalent Cu and the metal, by about 0.1 eV for each Cu atom in our test against measurement. So it makes Cu₂O unstable against CuO and Cu, though the real one is stable.", "r²SCAN+U+rVV10 can choose the wrong magnetic order, or give one to a crystal that really has none."], "caution": "Some of these results are doubtful; see the notes after them.", "values": {"formation_energy_eV_per_atom": -1.046, "energy_above_hull_meV_per_atom": 48, "band_gap_eV": 1.72, "gap_is_direct": true, "least_direct_gap_eV": 1.72, "density_g_per_cm3": 2.1, "volume_Å3_per_atom": 8.38, "magnetic_order": "ferrimagnetic", "kind_of_order_is_decided_in_this_method": false, "net_moment_μB_per_formula_unit": 4.0, "covalent_groups_of_non_metals_per_formula_unit": {"C3H2O4": 2, "H2O": 8}, "dimensions_of_bonding": 0, "is_polar": false, "nearest_neighbours_Å": {"H–O": 0.98, "H–C": 1.09, "C–O": 1.25, "Cu–O": 1.94, "Mn–O": 2.15}, "neighbours": {"Cu": "6 O (4 at 1.94 and 2 at 2.43 Å) [CuO₆ octahedron, uneven bonds, angles 86 to 94°]", "Mn": "6 O (2 at 2.15, 2 at 2.17 and 2 at 2.24 Å) [MnO₆ octahedron, angles 86 to 94°]", "H1 and H3": "1 C at 1.09 to 1.10 Å", "H2, H4, H5 and H7": "1 O at 0.98 to 0.99 Å, facing 1 O at 1.68 to 1.73 Å (O–H···O 168 to 173°)", "H6, H8, H9 and H10": "1 O at 0.98 Å, facing 1 O at 1.75 to 1.82 Å (O–H···O 154 to 178°)", "C1 and C3": "2 O at 1.25 to 1.28 Å (122° apart) and 1 C at 1.51 Å", "C2": "2 H at 1.09 and 1.10 Å (106° apart) and 2 C at 1.51 Å (C–C–C 120°)", "O1, O4 and O6": "2 H at 0.98 to 0.99 Å (106 to 108° apart) and 1 Mn at 2.15 to 2.24 Å", "O2 and O3": "1 C at 1.27 to 1.28 Å and 1 Cu at 1.94 Å (C–O–Cu 126 to 127°)", "O5 and O8": "1 C at 1.25 Å", "O7": "2 H at 0.98 Å (106° apart) and 1 Cu at 2.43 Å"}, "lowest_mixture_of_other_formulas": [{"formula": "H2O", "space_group": "R-3", "share_of_atoms": 0.682, "formation_energy_eV_per_atom": -1.085, "structure_is_from": "the Materials Project"}, {"formula": "MnCO3", "space_group": "R-3c", "share_of_atoms": 0.114, "formation_energy_eV_per_atom": -1.842, "structure_is_from": "the Materials Project"}, {"formula": "CO2", "space_group": "Pa-3", "share_of_atoms": 0.102, "formation_energy_eV_per_atom": -1.419, "structure_is_from": "the Materials Project"}, {"formula": "C", "share_of_atoms": 0.08}, {"formula": "Cu", "share_of_atoms": 0.023}], "energy_above_that_mixture_meV_per_atom": 48}, "measured": ["Measured at an unlisted temperature: a = 5.316 Å, b = 7.505 Å, c = 10.365 Å, α = 107.07°, β = 98.90° and γ = 95.48° (Rodríguez-Martín et al., CrystEngComm, 2002; COD 7216595). The relaxed volume is 4.5% smaller. In the measured cell, the relaxed fractional coordinates put every atom but H within 0.12 Å of its measured place, and every H within 0.27 Å. A measured place of H is often rough, above all where it was found with X-rays, which hardly see H and put it too near the atom that it is bonded to.", "Measured: volume 8.78 Å³/atom (293 K, diffraction)."], "structure": {"cell": {"a": 5.217, "b": 7.431, "c": 10.147, "alpha": 106.65, "beta": 97.81, "gamma": 96.32}, "sites": [["Cu", "1a", 0, 0, 0], ["Mn", "1b", 0, 0, 0.5], ["H", "2i", 0.1511, 0.5496, 0.3006], ["H", "2i", 0.2354, 0.9739, 0.7412], ["H", "2i", 0.2637, 0.4748, 0.1418], ["H", "2i", 0.2645, 0.9621, 0.2792], ["H", "2i", 0.2841, 0.3591, 0.684], ["H", "2i", 0.2792, 0.2837, 0.8821], ["H", "2i", 0.3232, 0.7991, 0.6362], ["H", "2i", 0.3495, 0.3271, 0.5314], ["H", "2i", 0.4104, 0.8456, 0.3661], ["H", "2i", 0.4774, 0.1748, 0.9454], ["C", "2i", 0.133, 0.6295, 0.8709], ["C", "2i", 0.1429, 0.427, 0.2098], ["C", "2i", 0.2808, 0.2804, 0.2538], ["O", "2i", 0.1789, 0.8753, 0.6493], ["O", "2i", 0.2033, 0.7925, 0.9618], ["O", "2i", 0.2456, 0.1086, 0.1747], ["O", "2i", 0.2454, 0.8928, 0.3476], ["O", "2i", 0.2856, 0.5095, 0.8501], ["O", "2i", 0.302, 0.2614, 0.5978], ["O", "2i", 0.3008, 0.1586, 0.8907], ["O", "2i", 0.4386, 0.3356, 0.367]], "relaxed_in": "r²SCAN+U+rVV10 (U = 1.7 eV on Mn)", "before_relaxation": {"source": "a measured one from the Crystallography Open Database", "space_group": "P-1", "cell": {"a": 5.316, "b": 7.505, "c": 10.365, "alpha": 107.07, "beta": 98.9, "gamma": 95.48}, "sites": [["Cu", "1a", 0, 0, 0], ["Mn", "1b", 0, 0, 0.5], ["H", "2i", 0.153, 0.535, 0.274], ["H", "2i", 0.242, 0.976, 0.733], ["H", "2i", 0.246, 0.453, 0.13], ["H", "2i", 0.259, 0.938, 0.29], ["H", "2i", 0.272, 0.347, 0.659], ["H", "2i", 0.282, 0.267, 0.889], ["H", "2i", 0.312, 0.807, 0.639], ["H", "2i", 0.357, 0.328, 0.546], ["H", "2i", 0.393, 0.867, 0.37], ["H", "2i", 0.475, 0.174, 0.946], ["C", "2i", 0.1278, 0.6317, 0.8735], ["C", "2i", 0.1473, 0.422, 0.2058], ["C", "2i", 0.2794, 0.2751, 0.2516], ["O", "2i", 0.187, 0.8867, 0.6453], ["O", "2i", 0.1978, 0.7928, 0.9627], ["O", "2i", 0.2357, 0.104, 0.1771], ["O", "2i", 0.2385, 0.8962, 0.3551], ["O", "2i", 0.274, 0.5111, 0.8518], ["O", "2i", 0.2945, 0.2644, 0.5959], ["O", "2i", 0.3002, 0.1588, 0.8936], ["O", "2i", 0.4377, 0.3304, 0.3632]]}}, "notes_on_the_results": {"notes": ["DFT reaches this structure both by itself and after a learned potential has taken the relaxation's first steps. No distortion of lower symmetry was looked for, except any that an order of spins or orbitals brings, so the crystal may be unstable against one.", "The lowest orders that were compared lie within 1 meV per magnetic atom of each other, so in this method the crystal would order only below about 10 K, if at all, unless other pairs of spins couple more strongly.", "The strongest bonds, judged by their lengths, form separate CuH₈C₆O₁₀ and MnO₆H₁₂ groups, and the shortest contact between those is H–O at 1.68 Å. Between atoms other than H it is O–O at 2.66 Å.", "The formation energy is relative to fcc Cu, Mn's fitted energy, H₂ molecules, graphite and O₂'s fitted energy.", "The relaxed crystal is itself among the listed phases, and the Materials Project or the COD lists a sample in its space group.", "The magnetic order is undecided, since the lowest states are too close to rank with confidence.", "Occupations of the d shells' natural orbitals, out of 1 for each spin, with U = 1.7 eV on Mn: Mn, majority 1.00 × 3, 0.99 × 2 and minority 0.09, 0.07, 0.02 × 2, 0.01.", "The band gap is direct, at the zone-boundary point k = (0.5, −0.5, 0). Both edges of the gap belong to the majority spin. The valence bands are as high at the zone-boundary point k = (0.5, 0, 0), to within 0.01 eV. Here k is in the reciprocal axes of the conventional cell.", "The crystal has moments on Cu, which has no U, and in our tests on such compounds the gap in r²SCAN+U+rVV10 was typically a third of HSE06's."]}, "run_times": {"relaxation_and_ground_state": ["The learned potential PET-OMat, first guess at the structure, which DFT may not use (44 atoms): 24 s on 4 vCPUs (AMD EPYC).", "r²SCAN+U+rVV10 single point, 18 runs (spin-polarised): from 9 s (44 atoms, 30 k-points, light settings) to 22 s (88 atoms, 15 k-points, light settings) on 16 vCPUs (AMD EPYC), summing to 4.6 min.", "r²SCAN+U+rVV10 relaxation, 7 runs (spin-polarised): from 14 s (44 atoms, 16 k-points, 9 steps) to 52 s (44 atoms, 30 k-points, 12 steps) on 16 vCPUs (AMD EPYC), summing to 4.3 min.", "r²SCAN+U+rVV10 single point with band energies, 2 runs (44 atoms, 128 k-points, spin-polarised): 43 s (bands at 29 k-points) and 56 s (bands at 113 k-points) on 16 vCPUs (AMD EPYC).", "Together these used 2.8 vCPU-hours."]}}